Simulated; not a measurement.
{"fragment": "tailed-C7", "formula": "C7", "abbreviations": {"tailed-C7": "a ring of six bare carbon atoms with a seventh on it, C7"}, "face": "Rh(211)", "about": "Part of a survey of atoms and small clusters of C, B, Si and P, some with N or O, which a precursor or co-reactant might leave in the thermal atomic layer deposition of Rh on itself. The slab was cut from the crystal at rev-vdW-DF2's lattice (a = 3.811 Å), and is 8.4 Å thick, with its lowest 50% of atoms held. It has (111) terraces three atoms wide, between (100) steps. In rev-vdW-DF2's tests of this slab with Cl, CO and an adatom, a finer k-mesh than the energies' moved an energy of adsorption by up to 0.02 eV (1.3%), a wider cell (where the site was the same) by 0.006 eV (0.4%), and more held layers by 0.03 eV (1.7%), where the percentages are of those energies' mean size. The clean slab has no moment in rev-vdW-DF2, but r²SCAN+rVV10 has a magnetic state that is 2 meV an atom lower, which isn't used.", "method": "Plane-wave PAW DFT. rev-vdW-DF2 made the structures and vibrations, from starts that learned potentials proposed, and r²SCAN+rVV10, optB88-vdW and RPBE are single points on those structures. optB88-vdW is close kin to rev-vdW-DF2, so their agreement shows little, and RPBE has no dispersion, so it binds large fragments too weakly. A star marks what is adsorbed. Each fragment is alone in its cell on a clean face, where a film that grows is crowded and rough. Energies are electronic, with no zero-point energy unless they say so. The slab is Rh72, with its lowest 36 atoms held, in a cell of 1.07 nm² by 22.5 Å, with a dipole correction. Its k-mesh is 2×2 shifted for structures and 3×3 for energies, which are extrapolated from a Gaussian smearing of 0.2 eV. Each energy had a search for lower electronic states. rev-vdW-DF2's also tested for a magnet, and the other methods have spin only where it found one. Free molecules and solids were relaxed in rev-vdW-DF2 too, in cells and meshes of their own, and each method has one cutoff for them and the slab. Atoms count as bonded within 1.22 times the sum of their covalent radii plus 0.1 Å, and hollows of different stacking aren't told apart. Wavenumbers are with the slab held still, so by the reduced mass the stretch of a bond to one of its atoms is too low, by up to about half where that atom is much the lighter.", "search": "The learned potential PET-MAD relaxed 112 starts, which were made by docking it at random sites. It then tried 96 changes to the lowest. Another learned potential relaxed 144 more starts. DFT relaxed 5 of the proposed structures.", "known_errors": ["Against 9 binding energies of H, O and small molecules on Ru, Rh and Ir, derived from measurements, the mean absolute error was 0.33 eV (29% of the mean size) in rev-vdW-DF2, 0.49 (43%) in r²SCAN+rVV10, 0.33 (29%) in optB88-vdW and 0.29 (25%) in RPBE. In rev-vdW-DF2, all of them were too strong. RPBE's error is mostly that of NH₃ and two alkanes, which it binds too weakly or not at all. In rev-vdW-DF2, 7 differences between them of over 0.2 eV (0.61 on average) were 25% off, and 100% had the right sign. So rev-vdW-DF2 missed our pass mark (0.2 eV and 25%, with differences under 50% off and 85% right in sign). Trends between faces are barely tested. No measured case had a halogen, a precursor or a large ligand, or was on Mo or a compound.", "No measured case had B, Si, P, a bare cluster or a C–C scission, and the error in an energy of formation grows with each atom.", "A random 75 early fragments were searched again, about three times as hard and from another seed. In rev-vdW-DF2 that found a state over 0.1 eV lower (3% of a mean formation energy) in 6 of them, by at most 0.8 eV. The larger ones among them had had about 50 to 65 starts on PET-MAD, where later ones have 112."], "first_starts_that_became_something_else_on_PET-MAD": {"cyclo[CCCCCCC]*": 4, "ring-C6* + C*": 2, "CCC(CC)CC*": 1}, "formation_energy_eV": {"reaction": "7 CH4(g) → tailed-C7* + 14 H2(g)", "rev-vdW-DF2": 11.41, "r²SCAN+rVV10": 12.47, "optB88-vdW": 11.72, "RPBE": 13.91, "range": "2.50 eV, 20% of their mean size (1.06 eV without RPBE)", "signs": "agree"}, "formation_energy_per_atom_eV": {"rev-vdW-DF2": 1.63, "r²SCAN+rVV10": 1.78, "optB88-vdW": 1.67, "RPBE": 1.99}, "in_rev-vdW-DF2": {"bonded": "C to 3 Rh (×3); C to 1 Rh; C to 2 Rh (×3)", "bonds_to_the_slab_Å": {"C1–Rh(s)": [1.96, 1.96, 2.12], "C2–Rh(s)": [2.06], "C3–Rh(s)": [2.1, 2.41, 2.51], "C4–Rh(s)": [2.06, 2.2], "C5–Rh(s)": [2.09, 2.09], "C6–Rh(s)": [2.06, 2.2], "C7–Rh(s)": [2.1, 2.41, 2.51]}, "own_bonds_Å": {"C1–C2": 1.47, "C2–C3": 1.51, "C3–C4": 1.41, "C4–C5": 1.42, "C5–C6": 1.42, "C2–C7": 1.51, "C6–C7": 1.41}, "bader_charge_e": -1.3, "bader_charges_e": {"C1": -0.32, "C2": -0.05, "C3": -0.14, "C4": -0.2, "C5": -0.25, "C6": -0.2, "C7": -0.14}, "work_function_eV": {"clean": 5.15, "with_it": 5.37}, "d_band_centre_of_the_bonded_atoms_when_clean_eV": -1.75, "largest_move_of_a_slab_atom_Å": 0.26, "wavenumbers_cm-1": "179 208 261 326 348 371 407 426 452 553 590 608 644 755 792 917 930 1053 1125 1195 1224", "poses_and_their_eV_above_it_on_the_structures_mesh": [["C to 3 Rh (×3); C to 1 Rh; C to 2 Rh (×3)", 0.0], ["C to 3 Rh; C to 1 Rh (×3); C to 2 Rh (×2)", 0.24], ["C to 2 Rh (×3); C to 1 Rh (×2); C to 3 Rh", 0.32], ["C to 4 Rh; C to 1 Rh (×2); C to 2 Rh (×2); C to 3 Rh (×2)", 0.45], ["C to 3 Rh (×2); C to 1 Rh; C to 2 Rh (×4)", 0.54]], "structure_Å": "C1 0.00 0.00 0.90; C2 -0.92 -1.13 1.11; C3 -0.36 -2.50 0.80; C4 -1.32 -3.54 0.74; C5 -2.71 -3.31 0.95; C6 -3.20 -2.00 0.74; C7 -2.38 -0.86 0.80; Rh(s) -0.69 -0.84 -0.92; Rh(s) -0.39 1.75 0.11; Rh(s) 1.79 -0.03 0.11; Rh(s) -1.01 -3.45 -1.43; Rh(s) 1.31 -2.61 -0.47; Rh(s) -2.37 -5.20 0.13; Rh(s) -4.63 -3.36 0.13; Rh(s) -3.18 -1.68 -1.43; Rh(s) -2.82 0.76 -0.47"}, "run_times": ["a search for a fragment's poses with the learned potential PET-MAD (79 atoms): 563 s on 16 vCPUs (AMD EPYC).", "relaxations with a learned potential, and not DFT (79 atoms): 26 s on one shared H100.", "rev-vdW-DF2 relaxation of a slab, 6 runs (72 to 79 atoms): 34 to 297 s each on 16 vCPUs (AMD EPYC, Intel Xeon).", "rev-vdW-DF2 single point on a slab, with a search for lower electronic states, 3 runs (72 to 79 atoms): 15 to 287 s each on 16 vCPUs (AMD EPYC).", "r²SCAN+rVV10 single point on a slab, with a search for lower electronic states, 2 runs (72 to 79 atoms): 139 to 206 s each on 16 vCPUs (AMD EPYC).", "optB88-vdW single point on a slab, with a search for lower electronic states, 2 runs (72 to 79 atoms): 33 to 182 s each on 16 vCPUs (AMD EPYC, Intel Xeon).", "RPBE single point on a slab, with a search for lower electronic states, 2 runs (72 to 79 atoms): 38 to 56 s each on 16 vCPUs (AMD EPYC, Intel Xeon).", "rev-vdW-DF2 force constants of an adsorbate by finite differences in the DFT code, 2 runs (79 atoms): 1,020 to 1,373 s each on 16 vCPUs (Intel Xeon)."]}